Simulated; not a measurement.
{"material": "amorphous SiO₂/largely crystalline HfO₂ with an oxide layer of 50% Ba and 50% Bi", "family": "dipole layers between amorphous silica and largely crystalline hafnia", "design": {"dopant": "Ba", "codopant": "Bi", "share": 50}, "added_cations_1e14_per_cm2": {"Ba": 3.63, "Bi": 3.63}, "method": "Learned potentials made this structure. NEP89 quenched the two films, and PET-MAD relaxed them, and then, with every mass set to 25 u, melted the middle of the stack at 5000 K, held it at 3200 K for 4.5 ps, cooled it to 1400 K in 9 ps and then to 100 K, and relaxed it. r²SCAN at 500 eV (PAW, Γ point, dipole correction) then relaxed it for up to 12 steps, towards 0.12 eV/Å. Atoms tagged 0 stayed where the potentials put them, and those tagged 2 moved as one body. The undoped stacks' and crystalline oxides' values were calculated beforehand in the DFT code, with the same PAW files. A threshold shift is the vacuum step of a blank, which is the same stack with a layer of HfO₂, less this stack's.", "check_against_measurements": "This method missed its check: for six elements, differences between mean shifts were 0.32 V off, where 0.25 was allowed and predicting no change gives 0.44. That supports a large change's direction, and not its size. The other quantities are unchecked. No measured shift was compared for Ba. No measured shift was compared for Bi.", "limits": "There is no silicon channel, gate metal or fixed charge, and the layer was put at the interface by hand. The potentials have no explicit long-range electrostatics. PET-MAD's energies favour large dipoles more than r²SCAN's do, so it probably exaggerates differences between layers. The slab's free faces can set its gap. The melt's height is fixed by an assumed volume for each oxide, which the added thickness mostly repeats.", "note": "This is one small glass. Its step scatters from glass to glass by 0.6 to 1.2 V, depending on the layer, so only the mean of many is a prediction. A state's shares are as the DFT code divides it among the atoms, and another division would give other shares.", "zero_of_the_shifts": "The blank only adds HfO₂ to HfO₂, which should shift nothing, yet its vacuum step lies 0.26 ± 0.05 V from that of the stack with no layer, for an unknown cause. So the zero of these shifts is unsure by about that much, and those from the blank were mostly more negative than the measured ones.", "threshold_shift_of_all_cells_V": {"mean": -1.156, "standard_error": 0.077, "cells": 127, "mean_from_the_stack_with_no_layer": -0.893}, "r2SCAN": {"vacuum_step_hafnia_less_silica_eV": 0.156, "slab_gap_eV": 2.565, "highest_filled_state_shares": {"O": 0.84, "Si": 0.0, "Hf": 0.03, "Ba": 0.02, "Bi": 0.11}, "lowest_empty_state_shares": {"O": 0.46, "Si": 0.04, "Hf": 0.0, "Ba": 0.0, "Bi": 0.5}, "threshold_shift_V": -1.727, "largest_force_left_eV_per_angstrom": 0.373, "dopants": {"Ba": {"effective_coordination_number": 5.51, "oxygen_bond_angstrom": 2.717, "share_of_its_oxygens_on_Si": 0.22, "share_of_its_oxygens_on_Hf": 0.72}, "Bi": {"effective_coordination_number": 3.53, "oxygen_bond_angstrom": 2.155, "share_of_its_oxygens_on_Si": 0.69, "share_of_its_oxygens_on_Hf": 0.23}}, "Si_O_Si_bridges": 43, "oxygens_on_one_Si": 10, "O_O_bonds": 0}, "structure_from_the_learned_potentials": {"cell_angstrom": [10.5, 10.5, 30.0], "elements": "O Si Si O O Si Si O O Si O O O O O O Si Si O O O O O Si O O O O O Si O O Si Si Si O O O O O Si O Si O O Si O Si O O O O O O Si Si Si O Si O Si O O O O O Si Si Si O O O O O O O Hf O O Hf Hf O Hf O Hf O O Hf O O O Hf O O Hf O Hf O O Hf O O O O Hf O O O Hf Hf O O O Hf O Hf O Hf O O O Hf O Hf O Hf O O O Hf O O Hf O O Hf O Hf O O O Hf O O O Ba Bi O O O Ba Ba O Bi Bi O O Ba O Bi O O", "tags": "011101101001001000001100111100000101100011010011010001100011010011011000122121121211212112122221111211222212211222212111211221121211122122112122111111111111111111", "positions_angstrom": [[3.617, 1.126, 7.593], [0.03, 1.841, 11.747], [7.896, 0.539, 11.988], [7.936, 0.867, 10.394], [2.63, 7.328, 5.767], [0.473, 4.79, 12.374], [3.028, 1.468, 11.724], [6.095, 4.151, 6.004], [2.947, 0.246, 14.701], [1.507, 3.139, 6.389], [9.418, 0.23, 6.22], [1.386, 7.909, 9.976], [2.141, 4.634, 6.15], [0.182, 6.115, 6.212], [6.113, 3.116, 10.401], [10.441, 2.784, 6.057], [6.279, 2.517, 6.194], [1.749, 6.162, 6.543], [7.219, 9.412, 7.072], [8.988, 1.961, 8.143], [4.92, 9.0, 13.84], [9.354, 1.067, 12.575], [2.459, 2.173, 5.493], [8.832, 9.543, 7.173], [6.14, 4.057, 12.82], [4.635, 8.021, 11.425], [9.513, 8.01, 11.03], [4.411, 6.19, 13.392], [9.32, 8.074, 6.777], [2.61, 7.685, 8.862], [4.846, 8.746, 6.533], [6.202, 2.205, 7.793], [6.778, 5.261, 6.994], [8.565, 8.023, 12.378], [9.443, 6.507, 7.148], [10.49, 1.298, 10.222], [6.684, 1.371, 12.675], [1.699, 2.822, 7.984], [9.465, 6.393, 8.78], [7.808, 2.2, 5.742], [3.46, 9.82, 13.566], [5.847, 5.949, 10.571], [3.26, 8.761, 6.31], [0.261, 5.754, 11.062], [5.09, 1.649, 5.477], [9.194, 1.832, 6.518], [2.924, 1.717, 10.138], [4.263, 7.728, 12.996], [9.324, 9.931, 8.672], [10.29, 5.21, 13.771], [3.969, 6.852, 9.176], [2.619, 8.9, 7.788], [6.53, 4.688, 8.494], [3.588, 0.026, 12.093], [5.674, 2.517, 13.254], [3.077, 2.262, 8.62], [6.088, 8.315, 7.44], [6.265, 6.781, 6.949], [10.449, 7.039, 10.116], [1.526, 1.62, 12.356], [3.602, 1.123, 5.962], [4.13, 2.504, 12.423], [8.343, 5.433, 6.649], [1.749, 6.509, 8.15], [7.773, 9.465, 12.293], [10.198, 3.414, 11.854], [5.746, 3.326, 8.871], [9.18, 0.893, 9.348], [5.233, 7.341, 10.097], [5.972, 8.356, 9.072], [3.092, 10.142, 5.46], [4.138, 3.494, 8.72], [6.792, 2.725, 20.876], [0.25, 7.926, 22.517], [0.299, 9.677, 24.472], [9.446, 9.672, 20.567], [1.665, 9.675, 22.997], [9.219, 7.995, 18.672], [3.735, 7.56, 19.611], [6.914, 2.668, 23.015], [10.474, 7.903, 20.373], [5.502, 0.923, 22.527], [8.184, 2.665, 18.736], [2.8, 6.143, 16.934], [9.506, 4.419, 24.107], [3.905, 4.743, 19.274], [8.358, 9.673, 24.537], [10.474, 4.449, 20.355], [1.344, 4.336, 18.816], [8.025, 4.418, 22.728], [9.3, 0.852, 18.739], [6.914, 6.169, 23.015], [3.1, 9.673, 24.531], [8.36, 6.172, 24.537], [1.665, 2.674, 22.994], [6.778, 9.68, 20.831], [5.494, 8.03, 20.362], [6.673, 1.06, 18.775], [9.202, 4.466, 18.692], [6.917, 9.67, 23.01], [1.436, 9.596, 20.891], [3.047, 9.569, 17.283], [5.544, 2.668, 24.487], [5.498, 4.418, 22.529], [1.664, 6.175, 22.997], [2.78, 7.926, 22.713], [8.38, 2.492, 16.767], [8.028, 7.92, 22.723], [9.504, 7.921, 24.107], [5.54, 4.311, 20.353], [6.323, 6.16, 20.842], [5.5, 7.914, 22.528], [8.358, 2.668, 24.54], [9.506, 0.922, 24.106], [5.544, 6.167, 24.488], [2.646, 9.463, 19.15], [0.248, 4.424, 22.515], [5.631, 0.981, 20.446], [6.682, 7.876, 18.806], [1.283, 7.916, 18.763], [0.301, 2.674, 24.472], [2.679, 2.805, 19.162], [6.656, 4.4, 18.681], [4.247, 4.422, 24.109], [5.543, 9.671, 24.478], [2.456, 6.144, 18.818], [9.278, 6.206, 20.463], [2.782, 0.923, 22.711], [9.462, 2.654, 20.438], [4.247, 7.922, 24.109], [3.398, 2.562, 17.323], [7.706, 9.839, 16.941], [0.105, 0.91, 20.353], [2.778, 4.427, 22.713], [0.3, 6.172, 24.473], [8.073, 9.673, 18.922], [0.253, 0.928, 22.515], [4.248, 0.921, 24.107], [1.726, 0.929, 19.043], [1.433, 2.729, 20.902], [8.031, 0.921, 22.72], [8.13, 6.235, 18.639], [3.101, 2.674, 24.524], [3.101, 6.176, 24.528], [2.726, 8.341, 13.269], [4.846, 4.585, 16.581], [7.436, 4.732, 11.15], [4.405, 9.971, 19.97], [7.6, 6.718, 12.325], [8.382, 6.289, 16.657], [5.054, 0.345, 16.539], [1.54, 2.216, 15.595], [2.029, 4.484, 12.636], [3.993, 4.765, 11.83], [8.431, 5.986, 14.586], [9.233, 7.882, 13.876], [0.03, 0.303, 15.829], [1.209, 8.437, 15.966], [4.298, 2.472, 20.306], [8.547, 0.71, 15.616], [1.354, 6.156, 20.816], [5.379, 2.432, 14.79]]}, "structure_after_r2SCAN": {"cell_angstrom": [10.5, 10.5, 30.0], "elements": "O Si Si O O Si Si O O Si O O O O O O Si Si O O O O O Si O O O O O Si O O Si Si Si O O O O O Si O Si O O Si O Si O O O O O O Si Si Si O Si O Si O O O O O Si Si Si O O O O O O O Hf O O Hf Hf O Hf O Hf O O Hf O O O Hf O O Hf O Hf O O Hf O O O O Hf O O O Hf Hf O O O Hf O Hf O Hf O O O Hf O Hf O Hf O O O Hf O O Hf O O Hf O Hf O O O Hf O O O Ba Bi O O O Ba Ba O Bi Bi O O Ba O Bi O O", "tags": "011101101001001000001100111100000101100011010011010001100011010011011000122121121211212112122221111211222212211222212111211221121211122122112122111111111111111111", "positions_angstrom": [[3.617, 1.126, 7.593], [0.064, 1.825, 11.749], [7.901, 0.516, 11.939], [7.934, 0.864, 10.352], [2.63, 7.328, 5.767], [0.507, 4.79, 12.312], [3.072, 1.453, 11.74], [6.095, 4.151, 6.004], [3.285, 0.449, 14.616], [1.507, 3.139, 6.389], [9.418, 0.23, 6.22], [1.394, 7.903, 9.973], [2.141, 4.634, 6.15], [0.182, 6.115, 6.212], [6.123, 3.116, 10.39], [10.441, 2.784, 6.057], [6.279, 2.517, 6.194], [1.749, 6.162, 6.543], [7.219, 9.412, 7.072], [8.988, 1.961, 8.143], [5.039, 8.973, 13.788], [9.366, 1.026, 12.518], [2.459, 2.173, 5.493], [8.832, 9.543, 7.173], [6.192, 4.046, 12.792], [4.589, 7.967, 11.419], [9.534, 8.016, 10.995], [4.411, 6.17, 13.391], [9.32, 8.074, 6.777], [2.61, 7.685, 8.862], [4.846, 8.746, 6.533], [6.202, 2.205, 7.793], [6.778, 5.261, 6.994], [8.566, 8.014, 12.324], [9.443, 6.507, 7.148], [10.503, 1.322, 10.202], [6.684, 1.333, 12.599], [1.699, 2.822, 7.984], [9.465, 6.393, 8.78], [7.808, 2.2, 5.742], [3.604, 9.869, 13.565], [5.9, 5.96, 10.526], [3.26, 8.761, 6.31], [0.228, 5.707, 10.981], [5.09, 1.649, 5.477], [9.194, 1.832, 6.518], [2.96, 1.731, 10.143], [4.283, 7.716, 13.017], [9.324, 9.931, 8.672], [10.35, 5.324, 13.677], [3.969, 6.852, 9.176], [2.619, 8.9, 7.788], [6.53, 4.688, 8.494], [3.646, -0.002, 12.037], [5.739, 2.5, 13.226], [3.077, 2.262, 8.62], [6.088, 8.315, 7.44], [6.265, 6.781, 6.949], [10.455, 7.032, 10.098], [1.557, 1.586, 12.326], [3.602, 1.123, 5.962], [4.173, 2.5, 12.452], [8.343, 5.433, 6.649], [1.749, 6.509, 8.15], [7.757, 9.439, 12.213], [10.218, 3.396, 11.891], [5.746, 3.326, 8.871], [9.195, 0.896, 9.348], [5.236, 7.334, 10.098], [5.972, 8.356, 9.072], [3.092, 10.142, 5.46], [4.138, 3.494, 8.72], [7.331, 2.611, 20.744], [0.753, 7.811, 22.373], [0.802, 9.562, 24.328], [9.929, 9.564, 20.467], [2.168, 9.56, 22.853], [9.742, 7.915, 18.532], [4.239, 7.525, 19.504], [7.417, 2.554, 22.871], [10.974, 7.801, 20.255], [6.005, 0.808, 22.383], [8.773, 2.51, 18.477], [3.243, 6.058, 16.886], [10.008, 4.305, 23.963], [4.462, 4.652, 19.187], [8.86, 9.558, 24.393], [10.994, 4.306, 20.212], [1.9, 4.226, 18.726], [8.528, 4.304, 22.584], [9.901, 0.652, 18.525], [7.416, 6.055, 22.871], [3.603, 9.558, 24.387], [8.862, 6.058, 24.393], [2.167, 2.56, 22.85], [7.251, 9.562, 20.654], [6.036, 7.897, 20.199], [7.266, 1.033, 18.641], [9.784, 4.327, 18.486], [7.42, 9.556, 22.867], [1.955, 9.493, 20.717], [3.162, 9.538, 17.058], [6.046, 2.554, 24.344], [6.001, 4.303, 22.385], [2.166, 6.06, 22.853], [3.283, 7.811, 22.569], [9.084, 2.204, 16.536], [8.531, 7.806, 22.58], [10.007, 7.807, 23.963], [6.138, 4.194, 20.211], [6.858, 6.05, 20.703], [6.002, 7.799, 22.384], [8.861, 2.554, 24.396], [10.009, 0.807, 23.962], [6.047, 6.052, 24.344], [3.127, 9.368, 18.959], [0.751, 4.309, 22.371], [6.165, 0.883, 20.281], [7.214, 7.67, 18.659], [1.781, 7.769, 18.674], [0.804, 2.56, 24.328], [3.26, 2.744, 19.15], [7.23, 4.302, 18.492], [4.75, 4.308, 23.965], [6.046, 9.556, 24.334], [2.989, 6.043, 18.782], [9.792, 6.073, 20.281], [3.285, 0.808, 22.567], [9.972, 2.502, 20.213], [4.75, 7.807, 23.965], [3.97, 2.393, 17.355], [7.977, 9.655, 16.856], [0.614, 0.775, 20.23], [3.281, 4.312, 22.569], [0.803, 6.058, 24.329], [8.572, 9.553, 18.783], [0.756, 0.814, 22.371], [4.751, 0.807, 23.964], [2.233, 0.866, 18.932], [1.919, 2.616, 20.779], [8.534, 0.806, 22.576], [8.702, 6.091, 18.495], [3.604, 2.559, 24.38], [3.604, 6.061, 24.384], [2.797, 8.402, 13.358], [5.163, 4.446, 16.434], [7.483, 4.735, 11.151], [4.99, 9.969, 19.456], [7.639, 6.689, 12.261], [9.194, 6.257, 16.524], [5.346, 0.276, 16.46], [1.637, 1.448, 16.336], [2.069, 4.528, 12.497], [4.051, 4.753, 11.803], [8.573, 6.015, 14.591], [9.229, 7.911, 13.815], [0.177, -0.36, 15.565], [1.276, 7.856, 16.0], [4.851, 2.398, 20.289], [8.811, 0.366, 15.402], [1.855, 6.037, 20.692], [5.636, 2.411, 14.783]]}, "run_times": ["melt and quench of 2 cells with the learned potential PET-MAD, 64 runs (162 atoms): 2,281 to 5,493 s each on 4 vCPUs (AMD EPYC, Intel Xeon).", "r²SCAN relaxation, 128 runs (162 atoms): 98 to 1,058 s each on 16 vCPUs (AMD EPYC, Intel Xeon).", "HSE06 single point, 4 runs (162 atoms): 398 to 1,083 s each on 16 vCPUs (AMD EPYC, Intel Xeon)."]}